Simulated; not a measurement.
{"formula": "Pd(SO4)2", "space_group": "C2/m", "property": "surface energy and band edges", "of": {"face": "(0 1 0)", "termination": "2 O, with PdS2O4 at 1.16 Å beneath it as cut"}, "method": {"name": "r²SCAN+rVV10 on a slab, with HSE06 for the band edges that are marked so", "program": "dft", "known_error": "In our tests on ten faces, ionisation energies were on average 0.4 eV off in HSE06 and 0.8 in r²SCAN, and up to 1.1 and 1.7 too low (MgO), and seven faces' affinities 0.3 and 0.4 eV off on average, and up to 0.9 and 1.2; the surface energy is untested."}, "notes": ["Layers, chains or molecules can stay where the learned potential left them, with forces under the limit, so the outer atoms' moves are unsure.", "The cut breaks no bond between nearest neighbours.", "The slab is bare and stoichiometric. A learned potential (PET-OMat) chose its cut and starting positions, from which r²SCAN+rVV10 relaxed it, with its middle held. A reconstruction may have been missed.", "The remaining notes are on the crystal's structure and ground state.", "In our tests on compounds of Rh, Ir, Pd, Pt or Au with oxygen or a halogen, the gap in r²SCAN+rVV10 was typically 30 to 50% narrower than HSE06's, which may itself be too wide."], "caution": "The crystal's structure or ground state is in some doubt; see the notes after the results.", "values": {"surface_energy_J_per_m2": 0.13, "ionisation_energy_eV": 8.47, "electron_affinity_eV": 6.88, "ionisation_energy_hse06_eV": 9.47, "electron_affinity_hse06_eV": 6.65, "gap_at_face_eV": 1.58, "tensile_surface_stress_averaged_over_directions_N_per_m": 0.1, "outer_atoms_move_out_from_slab_middle_A": {"O": 0.05}}, "structure": {"cell": {"a": 9.518, "b": 6.59, "c": 4.55, "beta": 100.8}, "sites": [["Pd", "2a", 0, 0, 0], ["S", "4i", 0.1966, 0, 0.6576], ["O", "4i", 0.1748, 0, 0.321], ["O", "4i", 0.3467, 0, 0.7636], ["O", "8j", 0.115, 0.1754, 0.7654]], "relaxed_in": "r²SCAN+rVV10", "starting_structure": "a calculated one from the Alexandria database", "slab": {"atoms": 66, "thickness_A": 19.8, "surface_cell": {"a": 4.55, "b": 9.52, "gamma": 79.2}}}, "ground_state": {"method": "r²SCAN+rVV10", "program": "dft", "energy_above_hull_meV_per_atom": 0, "magnetic_order": "none"}, "notes_on_the_results": {"notes": ["The remaining notes are on the crystal's structure and ground state.", "Learned potentials relaxed some other structures of this formula and put them higher, and DFT didn't calculate them, so one may still be lower."]}, "run_times": {"this_property": ["The learned potential PET-OMat, first guess at the structure, which DFT may not use (11 atoms): 15 s on 4 vCPUs (Intel Xeon).", "The learned potential PET-OMat, screening and relaxations of candidate slabs, 3 runs (at most 128 atoms): from 77 s (1 face) to 6.6 min (13 faces) on 16 vCPUs, summing to 10 min.", "r²SCAN+rVV10 relaxation in a fixed cell, 6 runs (cell with vacuum): from 11 s (22 atoms, 12 k-points, 5 steps) to 32 s (66 atoms, 8 k-points, 2 steps) on 16 vCPUs, summing to 2.1 min.", "r²SCAN+rVV10 single point, 7 runs (cell with vacuum): from 8 s (44 atoms, 6 k-points) to 20 s (66 atoms, 15 k-points) on 16 vCPUs (AMD EPYC), summing to 94 s.", "r²SCAN+rVV10 single point, 5 runs: from 14 s (11 atoms, 100 k-points) to 37 s (33 atoms, 6 k-points, cell with vacuum) on 4 vCPUs (Intel Xeon), summing to 1.7 min.", "r²SCAN+rVV10 single point with band energies, 3 runs (cell with vacuum): from 24 s (33 atoms, 20 k-points, bands at 38 k-points) to 40 s (66 atoms, 15 k-points, bands at 22 k-points) on 16 vCPUs, summing to 94 s.", "r²SCAN+rVV10 single point with band energies, 2 runs (11 atoms, bands at 1 k-point): 7 s (64 k-points) and 7 s (60 k-points) on 4 vCPUs (AMD EPYC).", "HSE06 single point with band energies (11 atoms, 64 k-points, bands at 3 k-points): 16 s on 16 vCPUs (AMD EPYC).", "HSE06 single point, 3 runs (cell with vacuum): from 22 s (22 atoms, 9 k-points) to 41 s (44 atoms, 6 k-points) on 16 vCPUs (AMD EPYC), summing to 93 s.", "Together these used 4.7 vCPU-hours.", "These runs were for 3 cuts of its faces together."]}}